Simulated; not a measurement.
{"formula": "K3Mo10O30", "space_group": "C2/m", "property": "relaxed structure and ground state", "method": {"name": "r²SCAN+rVV10", "program": "dft", "in_general": "The crystal is relaxed with density functional theory in a plane-wave PAW code, using r²SCAN+rVV10, with spin. That is r²SCAN, a meta-GGA functional, with the nonlocal rVV10 term for dispersion forces. DFT starts from a learned potential's guess (PET-MAD or PET-OMat) where that lies near the starting structure, and from the starting structure too where the guess goes far. A few collinear magnetic orders are tried wherever a moment survives, and the relaxation keeps the starting symmetry unless such an order lowers it. All this is at 0 K, for perfectly ordered crystals, without zero-point energy, spin–orbit coupling or a Hubbard U."}, "structure": {"cell": {"a": 18.109, "b": 7.521, "c": 9.824, "beta": 117.61}, "sites": [["K", "2a", 0, 0, 0], ["K", "4i", 0.3136, 0, 0.7829], ["Mo", "4i", 0.2723, 0, 0.3265], ["Mo", "8j", 0.0806, 0.2449, 0.455], ["Mo", "8j", 0.1373, 0.2508, 0.8475], ["O", "4e", 0.25, 0.25, 0], ["O", "4i", 0.0807, 0, 0.4882], ["O", "4i", 0.1409, 0, 0.8312], ["O", "4i", 0.1798, 0, 0.1632], ["O", "4i", 0.2481, 0, 0.4753], ["O", "4i", 0.3448, 0, 0.1879], ["O", "4i", 0.4119, 0, 0.5096], ["O", "8j", 0.0372, 0.2535, 0.6473], ["O", "8j", 0.0871, 0.2822, 0.9535], ["O", "8j", 0.1021, 0.2457, 0.305], ["O", "8j", 0.1863, 0.2579, 0.6595]], "relaxed_in": "r²SCAN+rVV10", "starting_structure": "a measured one from the Crystallography Open Database", "before_relaxation": {"space_group": "C2/m", "cell": {"a": 18.255, "b": 7.564, "c": 9.894, "beta": 117.6}, "sites": [["K", "2a", 0, 0, 0], ["K", "4i", 0.3118, 0, 0.7803], ["Mo", "4i", 0.2741, 0, 0.3264], ["Mo", "8j", 0.0795, 0.2446, 0.4572], ["Mo", "8j", 0.1385, 0.2501, 0.8463], ["O", "4e", 0.25, 0.25, 0], ["O", "4i", 0.0801, 0, 0.4891], ["O", "4i", 0.1412, 0, 0.8305], ["O", "4i", 0.1809, 0, 0.1633], ["O", "4i", 0.2502, 0, 0.474], ["O", "4i", 0.3437, 0, 0.187], ["O", "4i", 0.4109, 0, 0.5067], ["O", "8j", 0.0379, 0.254, 0.6459], ["O", "8j", 0.0884, 0.2821, 0.9508], ["O", "8j", 0.1014, 0.2444, 0.3085], ["O", "8j", 0.1853, 0.2578, 0.661]]}}, "values": {"volume_Å3_per_atom": 13.79, "density_g_per_cm3": 4.36, "formation_energy_eV_per_atom": -2.185, "cohesive_energy_eV_per_atom": 5.63, "band_gap_eV": 0.0, "magnetic_order": "none"}, "measured": ["Measured at an unlisted temperature: a = 18.255 Å, b = 7.564 Å, c = 9.894 Å and β = 117.60° (Zeitschrift für Kristallographie 149, 127, 1979; COD 8103530). The relaxed volume is 2.1% smaller. In the measured cell, the relaxed fractional coordinates put every atom within 0.05 Å of its measured place."], "notes_on_the_results": {"notes": ["Relaxed K₃Mo₁₀O₃₀: space group C2/m, 43 atoms in the primitive cell, 13.79 Å³ per atom, 4.36 g/cm³", "Neighbours: K1 has 10 O (4 at 2.80, 2 at 2.89 and 4 at 3.27 Å) [2 more O at 3.63 Å]. K2 has 10 O (7 at 2.69 to 2.88 and 3 at 3.37 to 3.42 Å) [5 more O at 3.75 to 3.85 Å]. Mo1 has 6 O (2 at 1.70 to 1.71, 2 at 1.95 and 2 at 2.29 to 2.33 Å, the nearest two 106° apart) [MoO₆ octahedron, uneven bonds, angles 73 to 106°]. Mo2 has 6 O (5 at 1.69 to 2.04 and 1 at 2.36 Å) [MoO₆ octahedron, uneven bonds, angles 73 to 112°]. Mo3 has 6 O (1 at 1.69, 4 at 1.89 to 1.96 and 1 at 2.39 Å) [MoO₆ octahedron, uneven bonds, angles 72 to 104°]. O1 has 2 Mo at 1.89 Å (180° apart) and 2 K at 3.42 Å. O2 has 2 Mo at 1.87 Å (160° apart). O3 has 2 Mo at 1.90 Å (168° apart) and 1 K at 3.37 Å. O4 and O5 have 1 Mo at 1.70 to 1.71 Å and 1 K at 2.69 to 2.89 Å. O6, O7 and O8 have 3 Mo (2 at 1.89 to 1.96 and 1 at 2.29 to 2.36 Å, the nearest two 145 to 162° apart). O9 has 1 Mo at 1.69 Å and 2 K at 2.80 and 2.88 Å. O10 has 1 Mo at 1.69 Å and 2 K at 2.82 and 3.27 Å. O11 has 3 Mo (1 at 1.95, 1 at 2.04 and 1 at 2.39 Å, the nearest two 106° apart) and 1 K at 2.82 Å. The shortest Mo–Mo distance is 3.18 Å and K–Mo 3.81 Å.", "Formation energy: −2.185 eV per atom, from bcc K (space group Im-3m), bcc Mo (space group Im-3m) and O₂ molecules.", "Magnetism: no moments. No lower state came from starting with parallel or opposed spins.", "Band gap (r²SCAN+rVV10): none, so it is a metal. Its Fermi level lies about 1.2 eV above a gap of about 1.0 eV, with 3 electrons between them for every 43 atoms. The density of states at the Fermi level, averaged over about 0.1 eV, is 0.09 per eV per atom."]}, "run_times": {"this_calculation": ["The learned potential PET-MAD, first guess at the structure, which DFT may not use (43 atoms): 21 s on 4 vCPUs (AMD EPYC).", "r²SCAN+rVV10 single point, 22 runs: from 9 s (43 atoms, 50 k-points, light settings) to 98 s (43 atoms, 36 k-points, spin-polarised, light settings) on 16 vCPUs, summing to 16 min.", "r²SCAN+rVV10 relaxation (43 atoms, 72 k-points, 7 steps): 49 s on 16 vCPUs (Intel Xeon).", "r²SCAN+rVV10 single point with band energies (43 atoms, 100 k-points, bands at 112 k-points): 81 s on 16 vCPUs (Intel Xeon).", "Together these used 4.9 vCPU-hours."]}}